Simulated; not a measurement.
{"formula": "Nb2MoIr", "space_group": "P4/mmm", "property": "relaxed structure and formation energy", "method": {"name": "r²SCAN", "program": "dft", "known_error": "On alloys and other crystals with few anions or none in our tests, it missed measured formation enthalpies by 0.05 eV per atom and volumes by 1.5% on average. Its competing phases and elements may have used any of our builds. Put on one zero, their energies agreed within 0.13 meV per atom in nine of ten, but about one magnetic run in fifty ended in another state."}, "notes": ["A learned potential took the relaxation's first steps, and DFT finished it. No distortion of lower symmetry was looked for, except any that an order of spins or orbitals brings, so the crystal may be unstable against one.", "The values with spin–orbit coupling rest on a further run, with no atom moved. All the others leave it out.", "The hull is built from a list of measured and predicted phases of these elements, in the same method. Most of those were relaxed by a learned potential and then loosely by DFT, which in a few left the potential's cell as it was.", "In our tests the cohesive energies of 22 transition metals missed by 0.4 eV per atom on average, and a compound carries its elements' errors in proportion.", "The states at the Fermi level are averaged over about 0.1 eV.", "The formation energy is relative to bcc Nb, bcc Mo and fcc Ir."], "structure": {"cell": {"a": 3.233, "c": 6.288}, "sites": [["Nb", "2g", 0, 0, 0.246], ["Mo", "1c", 0.5, 0.5, 0], ["Ir", "1d", 0.5, 0.5, 0.5]], "relaxed_in": "r²SCAN", "before_relaxation": {"source": "a calculated one from the Alexandria database", "space_group": "P4/mmm", "cell": {"a": 3.252, "c": 6.313}, "sites": [["Nb", "2g", 0, 0, 0.2462], ["Mo", "1c", 0.5, 0.5, 0], ["Ir", "1d", 0.5, 0.5, 0.5]]}}, "values": {"formation_energy_eV_per_atom": -0.325, "energy_above_hull_meV_per_atom": 67, "cohesive_energy_eV_per_atom": 6.73, "band_gap_eV": 0.0, "states_at_fermi_level_per_eV_per_atom": 0.74, "unenhanced_sommerfeld_coefficient_mJ_per_K2_per_mol_of_atoms": 1.74, "density_g_per_cm3": 11.98, "volume_Å3_per_atom": 16.43, "magnetic_order": "none", "formation_energy_with_spin_orbit_eV_per_atom": -0.326, "band_gap_with_spin_orbit_eV": 0.0, "states_at_fermi_level_with_spin_orbit_per_eV_per_atom": 0.72, "dimensions_of_bonding": 3, "is_polar": false, "nearest_neighbours_Å": {"Nb–Mo": 2.76, "Nb–Ir": 2.79}, "neighbours": {"Nb": "4 Mo at 2.76 Å, 4 Ir at 2.79 Å and 6 Nb (1 at 3.09, 1 at 3.19 and 4 at 3.23 Å)", "Mo": "8 Nb at 2.76 Å, 2 Ir at 3.14 Å and 4 Mo at 3.23 Å", "Ir": "8 Nb at 2.79 Å, 2 Mo at 3.14 Å and 4 Ir at 3.23 Å"}, "lowest_mixture_of_other_formulas": [{"formula": "Nb3Ir", "space_group": "Pm-3n", "share_of_atoms": 0.467, "formation_energy_eV_per_atom": -0.487, "structure_is_from": "the Materials Project"}, {"formula": "NbMo15", "space_group": "Pm-3m", "share_of_atoms": 0.267, "formation_energy_eV_per_atom": -0.026, "structure_is_by_analogy": true}, {"formula": "NbIr", "space_group": "Cmcm", "share_of_atoms": 0.267, "formation_energy_eV_per_atom": -0.59}], "energy_above_that_mixture_meV_per_atom": 67}, "notes_on_the_results": {"notes": ["Another structure of this formula, one built by analogy with a form of Ta₂MoIr, in space group Fm-3m, lies 10 meV per atom below the crystal. That structure has a formation energy of −0.335 eV per atom and 16.4 Å³ per atom, and is listed with 4 atoms in its primitive cell. On its own mesh of k-points, that structure's gap is zero in r²SCAN.", "No lower state came from starting with parallel or opposed spins."]}, "run_times": {"relaxation_and_ground_state": ["The learned potential PET-MAD, first guess at the structure, which DFT may not use (4 atoms): 12 s on 4 vCPUs (Intel Xeon).", "r²SCAN single point, 10 runs: from 6 s (4 atoms, 128 k-points, spin-polarised) to 17 s (8 atoms, 256 k-points, spin-polarised, light settings) on 4 vCPUs, summing to 95 s.", "r²SCAN relaxation (4 atoms, 512 k-points, 5 steps): 8 s on 4 vCPUs (Intel Xeon).", "r²SCAN relaxation (4 atoms, 3,150 k-points, 4 steps): 7 s on 16 vCPUs (Intel Xeon).", "r²SCAN single point with band energies (4 atoms, 648 k-points, bands at 288 k-points): 10 s on 4 vCPUs (Intel Xeon).", "r²SCAN single point with density of states (4 atoms, 2,250 k-points): 15 s on 4 vCPUs (Intel Xeon).", "r²SCAN+SOC single point with density of states (4 atoms, 2,250 k-points): 11 s on 16 vCPUs (AMD EPYC).", "Together these used 14 vCPU-minutes."]}}